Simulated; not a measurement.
{"formula": "CrVSe4", "space_group": "P2/m", "property": "plasma frequency and Fermi velocity", "method": {"name": "r²SCAN+rVV10", "program": "The DFT code and BoltzTraP2 26.3.1", "known_error": "In our tests on 28 metals, its plasma frequencies missed the measured ones by 13% in the median and were mostly too high, most of all in the magnets Fe and FeSn, at 1.7 and 2.6 times the measured."}, "notes": ["These are the figures of the magnetic order that is given, and can change much with that order.", "The remaining notes are on the crystal's structure and ground state.", "r²SCAN+rVV10 can give a metal moments that are too large, or that the real one lacks, and can choose the wrong order."], "caution": "Some of these results are doubtful; see the notes after them.", "structure": {"cell": {"a": 5.874, "b": 3.364, "c": 6.626, "beta": 106.9}, "sites": [["Cr", "1a", 0, 0, 0], ["V", "1e", 0.5, 0.5, 0], ["Se", "2m", 0.2515, 0, 0.7567], ["Se", "2n", 0.2486, 0.5, 0.2435]], "relaxed_in": "r²SCAN+rVV10", "starting_structure": "a calculated one from the Alexandria database"}, "values": {"plasma_frequency_eV": null, "rms_fermi_velocity_1e5_m_per_s": null, "resistivity_times_mean_free_path_1e-16_ohm_m2": null}, "ground_state": {"method": "r²SCAN+rVV10", "program": "dft", "energy_above_hull_meV_per_atom": 46, "magnetic_order": "antiferromagnetic"}, "notes_on_the_results": {"notes": ["The sums over the Fermi surface are at 300 K, without spin–orbit coupling, averaged over magnetic domains. The plasma frequency is Drude's, unscreened. All electrons are taken to have one mean free path λ, which isn't calculated. Correlations that make electrons heavier are left out. The figures below failed a check, so they are only a guide, and aren't given as values.", "The plasma frequency is 1.06 eV along a, 0.74 along b and 0.20 normal to the ab plane, with a root mean square of 0.76. The root-mean-square velocity is 2.02 × 10⁵ m/s. On their own k-mesh, these sums have 0.11 states per eV and atom at the Fermi level.", "The resistivity times λ is 112 × 10⁻¹⁶ Ω m² along a, 197 along b and 1900 normal to the ab plane, with a harmonic mean of 206. A product of over 999 isn't given as a value, since it is only rough, and the k-mesh's noise can make it far too low.", "These figures fail our check of the slopes at some points, where the interpolated ones are about 8% too shallow.", "The remaining notes are on the crystal's structure and ground state.", "In its magnetic order, a distortion strains the crystal by up to 0.6%, which is averaged out in the structure that is given.", "The ground state's bands, in r²SCAN+rVV10, touch or overlap only slightly, and that functional can close a real gap."]}, "run_times": {"this_property": ["r²SCAN+rVV10 single point with band energies, 28 runs (12 atoms, 384 k-points, spin-polarised): from 48 s to 4.0 min (both of those: bands at 687 k-points) on 16 vCPUs, summing to 40 min.", "BoltzTraP2, band interpolation and Boltzmann transport, 3 runs (12 atoms, 10 bands): from 4 s (172 irreducible k-points) to 8 s (1,178 irreducible k-points) on 4 vCPUs (AMD EPYC), summing to 16 s.", "BoltzTraP2, band interpolation and Boltzmann transport, 2 runs (12 atoms, 10 bands): 33 s (3,402 irreducible k-points) and 4.1 min (10,306 irreducible k-points) on 32 vCPUs (AMD EPYC).", "Together these used 13 vCPU-hours."]}}